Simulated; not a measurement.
{"formula": "Hf3TaV8", "space_group": "P3m1", "property": "Bader charges", "method": {"name": "r²SCAN, with Bader's analysis of the density", "program": "our DFT code", "known_error": "In our tests on over 100 crystals, our DFT code's and VASP's mean charges of an element differed by 0.01 e in the median, and by about 0.3 e at most, in perchlorates, where our DFT code's match a calculation with all the electrons."}, "notes": ["Sites are numbered by element in the order of the structure's list, and are given only where an element's atoms differ by 0.05 e or more.", "A Bader charge is not an oxidation state: in a salt it's usually smaller, and in an alloy it also counts how the atoms share the space.", "Our own script averages the atoms' charges, and gives any maximum of the density on a bond between two like atoms of a non-metal or metalloid to those atoms.", "Electrons between the atoms, as in an electride, count as an atom's unless the density has a maximum there.", "The values leave out spin–orbit coupling.", "The remaining notes are on the crystal's structure and ground state.", "r²SCAN can give a metal moments that are too large, or that the real one lacks, and can choose the wrong order."], "caution": "The crystal's structure or ground state is in some doubt; see the notes after the results.", "structure": {"cell": {"a": 5.168, "c": 8.292}, "sites": [["Hf", "1a", 0, 0, 0], ["Hf", "1a", 0, 0, 0.3825], ["Hf", "1b", "1/3", "2/3", 0.5098], ["Ta", "1b", "1/3", "2/3", 0.8793], ["V", "1c", "2/3", "1/3", 0.4389], ["V", "1c", "2/3", "1/3", 0.9453], ["V", "3d", 0.4949, 0.5051, 0.1877], ["V", "3d", 0.8351, 0.1649, 0.6965]], "relaxed_in": "r²SCAN", "starting_structure": "a calculated one from the Alexandria database"}, "values": {"mean_charges_e": {"Hf": 1.02, "Ta": -0.09, "V": -0.37}, "charges_of_unlike_sites_e": {"Hf1": 1.09, "Hf2": 0.97, "Hf3": 1.01, "V1": -0.51, "V2": -0.27, "V3": -0.42, "V4": -0.31}, "mean_basin_volumes_Å3": {"Hf": 15.9, "Ta": 20.1, "V": 15.5}}, "ground_state": {"method": "r²SCAN", "program": "our DFT code", "energy_above_hull_meV_per_atom": 32, "magnetic_order": "ferromagnetic", "kind_of_order_is_decided_in_this_method": false}, "notes_on_the_results": {"notes": ["The remaining notes are on the crystal's structure and ground state.", "The magnetic order is undecided, since the lowest states are too close to rank with confidence."]}, "run_times": {"this_property": ["Our DFT code, r²SCAN single point with Bader charges (12 atoms, 576 k-points, spin-polarised): 2.0 min on 16 vCPUs (AMD EPYC)."]}}